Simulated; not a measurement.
{"formula": "Mn3B4", "space_group": "Immm", "property": "surface energy and work function", "of": {"face": "(0 1 1)", "terminations": ["Mn, with Mn at 0.55 Å and B at 1.05 Å beneath it as cut", "Mn, with B at 0.50 Å beneath it as cut"]}, "method": {"name": "r²SCAN on a slab", "program": "dft", "known_error": "In our r²SCAN tests on four faces of Fe and Ni, work functions were 0.25 to 1.0 eV too low, and Fe's mean surface energy matched measurement; other magnets' are untested."}, "notes": ["The slab was started in the crystal's magnetic order, and no other was tried at the face.", "The surface stress is rough: in our test on one face of a metal, it went from 0.8 to 1.9 N/m with the mesh and the thickness.", "The moments are sizes, for each element's outermost atoms, however deep those lie. Each is within a sphere whose radius is about 0.4 of its atom's shortest bond, so a change in that bond at the face changes the value by that alone.", "The cut breaks 61.7 Mn–B (2.16 to 2.36 Å) and 36.0 Mn–Mn (2.65 to 3.00 Å) bonds per nm², for the two new faces together.", "The slab's two sides differ, so its energy and stress are their means, and any pair of numbers is in the order of the terminations.", "The slab is bare and stoichiometric. A learned potential (PET-OMat) chose its cut and starting positions, from which r²SCAN relaxed it, with its middle held. A reconstruction may have been missed, and no other thickness was tried.", "The remaining notes are on the crystal's structure and ground state.", "r²SCAN can give a metal moments that are too large, or that the real one lacks, and can choose the wrong order."], "values": {"mean_surface_energy_J_per_m2": 2.84, "work_function_eV": [3.83, 3.91], "mean_tensile_surface_stress_averaged_over_directions_N_per_m": 0.2, "outer_atoms_move_out_from_slab_middle_A": [{"Mn": -0.15}, {"Mn": -0.06}], "moment_within_spheres_of_topmost_atoms_μB": [{"Mn": 3.12}, {"Mn": 3.35}], "their_moment_within_spheres_in_the_crystal_μB": [{"Mn": 2.45}, {"Mn": 2.34}]}, "structure": {"cell": {"a": 2.943, "b": 3.002, "c": 12.874}, "sites": [["Mn", "2a", 0, 0, 0], ["Mn", "4j", 0.5, 0, 0.1873], ["B", "4i", 0, 0, 0.4334], ["B", "4j", 0.5, 0, 0.3585]], "relaxed_in": "r²SCAN", "starting_structure": "a measured one from the Crystallography Open Database", "slab": {"atoms": 28, "thickness_A": 11.7, "surface_cell": {"a": 2.94, "b": 6.77, "gamma": 77.4}}}, "ground_state": {"method": "r²SCAN", "program": "dft", "energy_above_hull_meV_per_atom": 20, "magnetic_order": "ferromagnetic"}, "notes_on_the_results": {"notes": ["Another cut of this face gives 2.84 J/m²."]}, "run_times": {"this_property": ["The learned potential PET-OMat, first guess at the structure, which DFT may not use (7 atoms): 9 s on 4 vCPUs (Intel Xeon).", "The learned potential PET-OMat, screening and relaxations of candidate slabs, 3 runs (at most 96 atoms): from 16 s (1 face) to 3.1 min (14 faces) on 16 vCPUs, summing to 4.0 min.", "r²SCAN relaxation in a fixed cell, 4 runs (spin-polarised, cell with vacuum): from 48 s (14 atoms, 156 k-points, 5 steps) to 12 min (56 atoms, 39 k-points, 7 steps) on 16 vCPUs (AMD EPYC), summing to 28 min.", "r²SCAN single point, 8 runs (spin-polarised): from 23 s (14 atoms, 342 k-points, cell with vacuum) to 7.2 min (28 atoms, 152 k-points, cell with vacuum) on 16 vCPUs, summing to 20 min.", "Together these used 14 vCPU-hours.", "These runs were for 4 cuts of its faces together."]}}